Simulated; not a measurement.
{"formula": "KZn4As2P", "space_group": "P4/mmm", "property": "Bader charges", "method": {"name": "r²SCAN, with Bader's analysis of the density", "program": "our DFT code", "known_error": "In our tests on over 100 crystals, our DFT code's and VASP's mean charges of an element differed by 0.01 e in the median, and by about 0.3 e at most, in perchlorates, where our DFT code's match a calculation with all the electrons."}, "notes": ["A Bader charge is not an oxidation state: in a salt it's usually smaller, and in an alloy it also counts how the atoms share the space.", "Our own script averages the atoms' charges, and gives any maximum of the density on a bond between two like atoms of a non-metal or metalloid to those atoms."], "caution": "The crystal's structure or ground state is in some doubt; see the notes after the results.", "structure": {"cell": {"a": 4.086, "c": 10.085}, "sites": [["K", "1a", 0, 0, 0], ["Zn", "4i", 0, 0.5, 0.3449], ["As", "2h", 0.5, 0.5, 0.2059], ["P", "1b", 0, 0, 0.5]], "relaxed_in": "r²SCAN", "starting_structure": "a calculated one, made by putting other elements into a structure from the Materials Project or the Crystallography Open Database and relaxing it with the learned potential PET-OMat"}, "values": {"mean_charges_e": {"K": 0.82, "Zn": 0.59, "As": -0.99, "P": -1.18}, "mean_basin_volumes_Å3": {"K": 22.4, "Zn": 14.3, "As": 32.8, "P": 22.9}}, "ground_state": {"method": "r²SCAN", "program": "our DFT code", "energy_above_hull_meV_per_atom": 10, "magnetic_order": "none"}, "notes_on_the_results": {"notes": ["The remaining notes are on the crystal's structure and ground state.", "In r²SCAN, a gap as narrow as this crystal's is often half the real one, or less."]}, "run_times": {"this_property": ["Our DFT code, r²SCAN single point with Bader charges (8 atoms, 256 k-points): 19 s on 4 vCPUs (Intel Xeon)."]}}